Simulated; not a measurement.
{"subject": "Diffusion of one Si adatom on bare AlN(10-10)", "series": ["Adatoms on bare AlN(10-10), in which the adatom changes", "Si adatoms on bare faces of compounds and semiconductors, in which the substrate changes"], "substrate": "The cell has Al₄₈N₄₈ and one adatom, in 10.56 × 9.95 Å at 118°, and is 24.4 Å high. The slab was cut from the bulk crystal, with 4 bilayers and a bare, relaxed back. The lowest 2 are held. Its lattice constants are r²SCAN+rVV10's. The clean slab was relaxed in each semilocal method, also from one random shake, which found nothing lower by over 0.02 eV.", "method": {"r²SCAN+rVV10": "Plane-wave PAW in the DFT code, with a cutoff of 510 eV (the middle of a smooth one), 2 × 2 k-points centred on Γ, Gaussian smearing of 0.01 eV extrapolated to zero, and a dipole correction. Spin is collinear, with a free moment. Each site and saddle is converged to 0.03 eV/Å on DFT's own forces, and each saddle's DFT curvature along its path is negative or nearly zero, unless a doubt says otherwise. Forces had an SCF tolerance of 1e-6 eV an atom, which is looser than the default. Each energy had the default, and the program's search for lower electronic states.", "rev-vdW-DF2": "Converged in the same way in the same cell, with a cutoff of 510 eV. r²SCAN+rVV10's points didn't give its barriers, so it had a search of its own, from those paths.", "PBEsol": "Converged in the same way in the same cell, with a cutoff of 510 eV. r²SCAN+rVV10's points didn't give its barriers, so it had a search of its own, from those paths.", "HSE06+D3(BJ)": "Single points on r²SCAN+rVV10's structures, at 510 eV, with the search for lower electronic states. D3 has its published weights, under which its coefficients can jump along a path, so the barriers are HSE06's without it. Only each route's highest saddle was repeated.", "search": "The learned potential PET-MAD-S v1.6.0 and then PET-OMat-S v1.0.0, corrected to this case's 68 r²SCAN+rVV10 points, proposed the structures. From 14 unlike places it found 4 sites and traced 6 paths between sites. Exchange with the surface's atoms isn't covered. Every energy here is DFT's, but which sites a saddle joins, and the stability of each point in other directions, rest on that corrected potential. Further rounds let routes stop at minima beneath the surface that lie above the lowest site, but DFT converged no lower route, so the sites and routes are the earlier rounds'.", "left_out": "The energies have no zero-point or thermal part, and no spin–orbit coupling. The cell is neutral, and the surface has no defects but those named."}, "known_errors": ["Against 87 measured barriers on flat faces, mostly of metals, r²SCAN+rVV10's median error is 26% (0.08 eV), more often too high than too low, which misses our mark of 20%. Between cases that share an adatom or a substrate and differ by over 0.1 eV, it has the right order in 169 of 186 pairs, with a mean error of 47% of the mean difference. The measurements have errors too, and those of different laboratories sometimes differ severalfold. Only 9 of them aren't on metals (Ge(001), Si(001), TiO2(110), graphene), and there the median error is 31% (0.09 eV), or 26% in PBEsol.", "Against 26 measured adsorption energies of metal atoms, nearly all on metals, r²SCAN+rVV10's median error is 26% (0.53 eV; always guessing the measured median gives 15%), and it binds too strongly in 21. That misses our mark of 10%.", "A harder search from other starts, begun on another potential, was made for 19 random cases of this sort (4 slower ones, on the less symmetric faces above all, had not ended, and may do worse). It changed 1 of 18 barriers by over 0.03 eV (+0.12 eV), and 3 more had a value in only one of the searches. Rearranged structures are only met by chance, and it met one over 0.1 eV below the usual search's lowest in 4 of those cases. In one its lowest site was 0.1 eV (3%) lower.", "Thicker or wider slabs of this sort weren't tried with an adatom."], "meanings": "An adsorption energy is from the clean slab and the free atom, and is negative where the atom binds. A barrier for hopping is the highest saddle on the lowest route that was found from the adatom's lowest site to a copy of it, less that site's energy. A structure counts as rearranged, and not as a site, if an atom of the slab has left its place, or if the adatom lies over 2 Å below where it would touch the slab from above (by covalent radii).", "energies_eV": {"barrier for hopping, in the easiest direction": {"r²SCAN+rVV10": 0.086, "rev-vdW-DF2": 0.077, "PBEsol": 0.221, "HSE06": 0.085}, "barrier for hopping, in any other direction": {"r²SCAN+rVV10": 1.965, "rev-vdW-DF2": 1.941, "PBEsol": 2.014, "HSE06": 2.098}, "adsorption energy": {"r²SCAN+rVV10": -3.388, "rev-vdW-DF2": -3.414, "PBEsol": -3.71, "HSE06+D3(BJ)": -3.499}}, "agreement_between_methods": ["The barrier for hopping spans 0.144 eV among these 4 methods, or 123% of their mean size.", "The adsorption energy spans 0.322 eV among these 4 methods, or 9% of their mean size.", "They agree on the sign of each energy that more than one of them gives."], "rates_per_second": {"about": "At 25, 100, 250 and 400 °C, for crossing one copy of that saddle from the site that its barrier counts from, by transition-state theory with no tunnelling or recrossing. Every method takes r²SCAN+rVV10's prefactors, which treat the adatom alone, on a held slab, as a quantum harmonic oscillator. The prefactors haven't been checked against measurements, and an error of 0.1 eV in a barrier changes a rate 49-fold at 25 °C and 5.6-fold at 400 °C.", "hopping, in the easiest direction": {"prefactor": "4.2e12, 4.2e12, 4.2e12, 4.2e12 (from vibrations of 4.3, 7.0 and 10.3 THz at the site, and 6.3 and 11.7 THz across the saddle)", "note": "The barrier is under 3 kT from 25 °C in rev-vdW-DF2, and from 100 °C in r²SCAN+rVV10 and HSE06. The motion is then no longer by separate hops, and the rate is only a scale.", "r²SCAN+rVV10": "1.5e11, 2.9e11, 6.3e11, 9.6e11", "rev-vdW-DF2": "2.1e11, 3.8e11, 7.6e11, 1.1e12", "PBEsol": "7.7e8, 4.4e9, 3.1e10, 9.3e10", "HSE06": "1.5e11, 3.0e11, 6.4e11, 9.7e11", "fastest_over_slowest": "2.7e2, 88, 24, 12"}, "hopping, in any other direction": {"prefactor": "1.6e13, 1.6e13, 1.5e13, 1.5e13 (from vibrations of 4.3, 7.0 and 10.3 THz at the site, and 4.4 and 4.9 THz across the saddle)", "r²SCAN+rVV10": "1.0e-20, 4.5e-14, 1.8e-6, 2.9e-2", "rev-vdW-DF2": "2.5e-20, 9.5e-14, 3.0e-6, 4.3e-2", "PBEsol": "1.5e-21, 9.8e-15, 5.9e-7, 1.2e-2", "HSE06": "5.6e-23, 7.2e-16, 9.2e-8, 2.9e-3", "fastest_over_slowest": "4.5e2, 1.3e2, 33, 15"}}, "routes_in_r²SCAN+rVV10": {"barrier for hopping, in the easiest direction": "The route runs along [1-210]. On the corrected potential the route has 2 moves, of 1.6 and 1.6 Å, and advances by (-2.7, -1.5) Å.", "barrier for hopping, in any other direction": "The route runs across [1-210]. On the corrected potential the route has 2 moves, of 2.8 and 2.2 Å, and advances by (2.3, -4.4) Å."}, "sites_and_saddles_in_r²SCAN+rVV10": {"lowest site": {"nearest_neighbours_A": "1 N at 2.04, 1 N at 2.05, 1 Al at 2.57, 1 Al at 2.70, 1 Al at 2.71", "height_over_the_clean_slab's_outermost_atom_A": 1.46, "most_displaced_atom_of_the_slab": "Al, by 0.26 Å", "adatom's_Bader_charge_e": 0.39, "adatom's_Hirshfeld_moment_muB": 0.0, "highest_filled_and_lowest_empty_level_at_the_sampled_k_points_from_the_vacuum_eV": {"r²SCAN+rVV10": [-4.53, -3.28], "HSE06+D3(BJ)": [-4.73, -3.02]}, "atoms_around_the_adatom_A": "Si 0.00 0.00 0.00; N 1.20 0.73 -1.47; N -1.29 -0.60 -1.47; Al -0.35 0.63 -2.47; Al 2.07 -0.90 -1.47; Al -0.42 -2.23 -1.48; N 1.14 -2.16 -2.45; N -1.23 2.28 -2.36; Al 2.39 2.02 -2.19; Al -3.02 -0.87 -2.19; Al -0.22 3.65 -1.63; Al -2.92 2.20 -1.63"}, "saddle of the hop in the easiest direction": {"energy_over_the_lowest_site_eV": 0.086, "nearest_neighbours_A": "1 N at 1.84, 1 Al at 2.50, 1 N at 2.66, 1 Al at 2.70", "height_over_the_clean_slab's_outermost_atom_A": 1.57, "most_displaced_atom_of_the_slab": "Al, by 0.31 Å", "adatom's_Bader_charge_e": 0.32, "adatom's_Hirshfeld_moment_muB": 0.0, "highest_filled_and_lowest_empty_level_at_the_sampled_k_points_from_the_vacuum_eV": {"r²SCAN+rVV10": [-4.53, -3.2], "HSE06+D3(BJ)": [-4.74, -2.94]}, "adatom's_rough_share_of_the_motion_along_the_path": 0.86, "atoms_around_the_adatom_A": "Si 0.00 0.00 0.00; N -0.74 -0.32 -1.66; Al 0.18 -1.98 -1.52; N 1.88 1.05 -1.56; Al 0.31 0.94 -2.52; Al 2.73 -0.52 -1.71; Al -2.44 -0.57 -2.37; N 1.76 -1.84 -2.50; N -0.59 2.58 -2.45; Al -2.29 2.50 -1.73; N -0.96 -3.25 -2.36"}, "saddle of the hop in another direction": {"energy_over_the_lowest_site_eV": 1.965, "nearest_neighbours_A": "2 Al at 2.53", "height_over_the_clean_slab's_outermost_atom_A": 1.87, "most_displaced_atom_of_the_slab": "Al, by 0.12 Å", "adatom's_Bader_charge_e": -0.27, "adatom's_Hirshfeld_moment_muB": 0.0, "highest_filled_and_lowest_empty_level_at_the_sampled_k_points_from_the_vacuum_eV": {"r²SCAN+rVV10": [-4.99, -3.76], "HSE06+D3(BJ)": [-5.26, -3.53]}, "adatom's_rough_share_of_the_motion_along_the_path": 0.75, "atoms_around_the_adatom_A": "Si 0.00 0.00 0.00; Al -1.44 -0.65 -1.97; Al 1.35 0.84 -1.97; N 0.27 -0.51 -2.72; N -2.25 0.95 -1.90; N 0.46 2.40 -1.90; Al 1.17 -2.18 -2.64; Al -1.17 2.19 -2.67; N 0.08 -3.43 -1.87; N 2.81 -1.97 -1.87; N -2.47 -1.99 -2.71; N 3.03 0.95 -2.71"}, "other site 1": {"energy_over_the_lowest_site_eV": 0.039, "nearest_neighbours_A": "1 N at 1.80, 1 Al at 2.45", "height_over_the_clean_slab's_outermost_atom_A": 1.71, "most_displaced_atom_of_the_slab": "Al, by 0.31 Å", "adatom's_Bader_charge_e": 0.32, "adatom's_Hirshfeld_moment_muB": 0.0, "highest_filled_and_lowest_empty_level_at_the_sampled_k_points_from_the_vacuum_eV": {"r²SCAN+rVV10": [-4.66, -3.35]}, "atoms_around_the_adatom_A": "Si 0.00 0.00 0.00; N -0.04 0.07 -1.79; Al 0.86 -1.61 -1.64; Al 1.07 1.35 -2.56; Al -1.73 -0.14 -2.56; N 2.67 1.53 -1.71; N -2.76 -1.37 -1.71; Al -1.57 2.93 -1.86; N 2.48 -1.39 -2.55; N -0.24 -2.84 -2.55; N 0.15 3.00 -2.54; N -2.58 1.54 -2.54; Al 3.50 -0.03 -1.88; Al -1.94 -2.93 -1.88"}, "other site 2": {"energy_over_the_lowest_site_eV": 0.09, "nearest_neighbours_A": "1 N at 1.86, 1 Al at 2.66", "height_over_the_clean_slab's_outermost_atom_A": 1.67, "most_displaced_atom_of_the_slab": "Al, by 0.33 Å", "adatom's_Bader_charge_e": 0.15, "adatom's_Hirshfeld_moment_muB": 0.0, "highest_filled_and_lowest_empty_level_at_the_sampled_k_points_from_the_vacuum_eV": {"r²SCAN+rVV10": [-4.65, -3.21]}, "atoms_around_the_adatom_A": "Si 0.00 0.00 0.00; N 0.44 -0.83 -1.60; Al -1.02 1.90 -1.55; Al 1.57 0.46 -2.50; Al -1.26 -1.05 -2.50; Al 1.30 -2.43 -1.84; N 0.64 2.08 -2.53; N -2.09 0.62 -2.53; N 3.18 0.60 -1.67; N -2.27 -2.31 -1.67"}}, "in_the_other_searches": {"rev-vdW-DF2": {"lowest site": {"nearest_neighbours_A": "1 N at 2.05, 1 N at 2.06, 1 Al at 2.60, 2 Al at 2.72", "size_of_the_adatom's_moment_muB": 0.0}, "saddle of the easiest hop": {"nearest_neighbours_A": "1 N at 1.84, 1 Al at 2.51, 1 Al at 2.77", "size_of_the_adatom's_moment_muB": 0.0}}, "PBEsol": {"lowest site": {"nearest_neighbours_A": "1 N at 2.03, 1 N at 2.04, 1 Al at 2.58, 1 Al at 2.70, 1 Al at 2.71", "size_of_the_adatom's_moment_muB": 0.0}, "saddle of the easiest hop": {"nearest_neighbours_A": "1 N at 1.78, 1 Al at 2.50", "size_of_the_adatom's_moment_muB": 0.0}}}, "clean_surface": {"band_edges_on_a_Γ_centred_2x2_mesh_from_the_vacuum_eV": {"r²SCAN+rVV10": [-5.83, -2.68], "HSE06+D3(BJ)": [-6.3, -2.43]}, "the_same_at_the_k_points_of_the_adatom's_runs,_which_can_miss_the_edges": {"r²SCAN+rVV10": [-5.83, -2.68], "HSE06+D3(BJ)": [-6.3, -2.43]}}, "free_atom": {"moment_muB": {"r²SCAN+rVV10": 2.0, "rev-vdW-DF2": 2.0, "PBEsol": 2.0, "HSE06+D3(BJ)": 2.0}}, "run_times": ["r²SCAN+rVV10 relaxation of a clean slab (96 atoms): 56 s on 16 vCPUs (AMD EPYC).", "search for sites and paths on the learned potential PET-MAD-S v1.6.0 (97 atoms): 255 s on 8 vCPUs (AMD EPYC).", "r²SCAN+rVV10 single points that steer the search in the DFT code, 10 runs (97 atoms): 89 to 596 s each on 16 vCPUs (AMD EPYC, AMD EPYC 9755, Intel Xeon, Intel Xeon 6975P-C).", "search for sites and paths on the learned potential PET-OMat-S v1.0.0, corrected to the DFT points so far, 15 runs (97 atoms): 208 to 502 s each on 8 vCPUs (AMD EPYC, Intel Xeon).", "r²SCAN+rVV10 points that settle a minimum, and its search for lower states, in the DFT code, 5 runs (97 atoms): 278 to 901 s each on 16 vCPUs (AMD EPYC, Intel Xeon, Intel Xeon 6975P-C).", "r²SCAN+rVV10 points that settle a saddle, and its search for lower states, in the DFT code, 3 runs (97 atoms): 311 to 584 s each on 16 vCPUs (AMD EPYC, Intel Xeon, Intel Xeon 6975P-C).", "r²SCAN+rVV10 single point of a clean slab, with the search for lower states, in the DFT code (96 atoms): 42 s on 16 vCPUs (AMD EPYC).", "r²SCAN+rVV10 states of a free atom in the DFT code (1 atoms): 153 s on 8 vCPUs (AMD EPYC).", "r²SCAN+rVV10 single point of a clean slab, for its band edges, in the DFT code (96 atoms): 10 s on one H200.", "r²SCAN+rVV10 single points for the adatom's vibrations in the DFT code, 3 runs (97 atoms): 72 to 240 s each on 16 vCPUs (AMD EPYC 9755, Intel Xeon, Intel Xeon 6975P-C).", "rev-vdW-DF2 relaxation of a clean slab, 2 runs (96 atoms): 24 to 69 s each on 16 vCPUs (AMD EPYC).", "rev-vdW-DF2 single point of a clean slab, with the search for lower states, in the DFT code (96 atoms): 47 s on 16 vCPUs (AMD EPYC).", "rev-vdW-DF2 states of a free atom in the DFT code (1 atoms): 146 s on 8 vCPUs (AMD EPYC).", "rev-vdW-DF2 points that settle a minimum, and its search for lower states, in the DFT code, 3 runs (97 atoms): 191 to 450 s each on 16 vCPUs (AMD EPYC, Intel Xeon, Intel Xeon 6975P-C).", "rev-vdW-DF2 points that settle a saddle, and its search for lower states, in the DFT code, 4 runs (97 atoms): 240 to 1,256 s each on 16 vCPUs (AMD EPYC, Intel Xeon, Intel Xeon 6975P-C).", "rev-vdW-DF2 single points that steer the search in the DFT code, 2 runs (97 atoms): 95 to 157 s each on 16 vCPUs (AMD EPYC, Intel Xeon).", "PBEsol relaxation of a clean slab, 2 runs (96 atoms): 17 to 50 s each on 16 vCPUs (AMD EPYC).", "PBEsol single point of a clean slab, with the search for lower states, in the DFT code (96 atoms): 44 s on 16 vCPUs (AMD EPYC).", "PBEsol states of a free atom in the DFT code (1 atoms): 57 s on 8 vCPUs (AMD EPYC).", "PBEsol points that settle a minimum, and its search for lower states, in the DFT code, 3 runs (97 atoms): 121 to 595 s each on 16 vCPUs (AMD EPYC, Intel Xeon).", "PBEsol points that settle a saddle, and its search for lower states, in the DFT code, 2 runs (97 atoms): 252 to 529 s each on 16 vCPUs (Intel Xeon).", "PBEsol single points that steer the search in the DFT code, 4 runs (97 atoms): 50 to 90 s each on 16 vCPUs (AMD EPYC 9755, Intel Xeon, Intel Xeon 6975P-C).", "HSE06+D3(BJ) single point of a clean slab, with the search for lower states, in the DFT code (96 atoms): 28 s on one H100.", "HSE06+D3(BJ) states of a free atom in the DFT code (1 atoms): 137 s on 8 vCPUs (AMD EPYC).", "HSE06+D3(BJ) single point of a clean slab, for its band edges, in the DFT code (96 atoms): 8 s on one H100.", "HSE06+D3(BJ) single points, with the search for lower states, in the DFT code (97 atoms): 70 s on one H100."]}